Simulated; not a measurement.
{"formula": "Cs2Be3Se4", "space_group": "Ibam", "property": "electric field gradients and quadrupole couplings", "method": {"name": "r²SCAN", "program": "dft", "known_error": "In our tests on 74 crystals, 83 quadrupole couplings of various elements lay typically 10% from the measured ones, and within 25% four times in five, though small ones can be far off."}, "notes": ["The gradients are for atoms at rest. Vzz is the tensor's principal value of largest size. A coupling is the size of eQVzz/h, for the isotope's tabulated quadrupole moment Q (Stone, IAEA, INDC(NDS)-0833, 2021). A site's number counts its element's sites in the structure's order.", "The remaining notes are on the crystal's structure and ground state.", "The gap in r²SCAN is typically 20 to 30% too narrow, by our tests."], "caution": "Some of these results are doubtful; see the notes after them.", "structure": {"cell": {"a": 5.604, "b": 11.077, "c": 14.378}, "sites": [["Cs", "8j", 0.2353, 0.378, 0], ["Be", "4a", 0, 0, 0.25], ["Be", "8g", 0, 0.2641, 0.25], ["Se", "16k", 0.2251, 0.1322, 0.1654]], "relaxed_in": "r²SCAN", "starting_structure": "a guess, made by putting other elements into another crystal's structure, and relaxing or resizing it with learned potentials"}, "values": {"sites": {"Cs": {"Vzz_1e21_V_per_m2": -7.66, "asymmetry": 0.22, "isotope": "133Cs", "quadrupole_coupling_size_MHz": 0.635, "highest_NQR_line_MHz": 0.135}, "Be1": {"Vzz_1e21_V_per_m2": 0.1, "asymmetry": 0.33, "Vzz_axis": "along c", "isotope": "9Be", "quadrupole_coupling_size_MHz": 0.128, "highest_NQR_line_MHz": 0.065}, "Be2": {"Vzz_1e21_V_per_m2": 0.026, "asymmetry": 0.24, "Vzz_axis": "at 72° to its shortest bond (to Se)", "isotope": "9Be", "quadrupole_coupling_size_MHz": 0.034, "highest_NQR_line_MHz": 0.017}, "Se": {"Vzz_1e21_V_per_m2": 7.03, "asymmetry": 0.96}}}, "ground_state": {"method": "r²SCAN", "program": "dft", "energy_above_hull_meV_per_atom": 0, "magnetic_order": "none"}, "notes_on_the_results": {"notes": ["Where the asymmetry is near 1, Vzz's sign and axis say little."]}, "run_times": {"this_property": ["r²SCAN single point with electric field gradients (18 atoms, 96 k-points): 22 s on 4 vCPUs (Intel Xeon)."]}}